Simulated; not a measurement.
{"material": "Ruddlesden–Popper Sr₃Ti₂O₇ with 2 Al for Ti and 1 O vacancy in 2 formula units, in the lowest arrangement found, stress-free", "wanted": "its permittivity, soft modes and gap, as a capacitor's dielectric", "method": "Plane-wave PAW DFT in VASP 6.6.1 (a patched build, r10), at 0 K and without spin, in a neutral periodic cell, Sr₆Ti₂Al₂O₁₃. It has a cutoff of 600 eV, mostly the GW potentials, a correction for Pulay stress, and 16 k-points, moved a quarter of a step off Γ. The learned potential PET-MAD relaxed all 14 distinct arrangements of the added and missing atoms. It then searched for distortions from 228 shaken starts, and PBEsol relaxed its lowest minimum. The arrangements had two searches, of which the second and longer favoured symmetric ones, and replaced the first only if PBEsol put it 3 meV per formula unit lower. Each functional relaxed the atoms and the lattice itself, and went on downhill wherever a vibration at Γ was unstable, alone or with a strain, whose stiffness was taken from the learned potential. So only distortions with this cell's period were tried. Force constants are by central differences: along all 66 directions in PBEsol, and along the soft and polar ones (13 in r²SCAN+rVV10 and 13 in the LDA) in the others, with PBEsol's between the rest. Optical permittivities and Born charges are by perturbation theory, which VASP doesn't have for meta-GGAs. So each permittivity that is labelled r²SCAN+rVV10 has that functional's structure and forces, but PBEsol's optical part and Born charges on that structure. For fields of 1 MV/cm, the atoms are relaxed at fixed strain under the field's forces on their zero-field Born charges, with the symmetry that the field leaves. Gaps are on a finer mesh through Γ. A hybrid's is for the r²SCAN+rVV10 structure, as PBEsol's gap there plus the hybrid's change from it on a coarse mesh. The dielectric-dependent hybrid is PBE0 with its share of exact exchange set to 1 over PBEsol's mean optical permittivity there.", "definitions": "Permittivities are relative and at fixed strain, for one domain with classical ions at 0 K, and have no part from moving walls, hopping defects or carriers. a, b and c are the conventional axes of the ideal Ruddlesden–Popper structure, as this cell deforms them. Where it shears them, values along a, b and c are along the three perpendicular directions that lie nearest to them. A mean is a third of the trace. A numerical range is for every force constant being 0.1 eV/Å² stiffer or softer, and a permittivity is given as over a value where a direction that carries a dipole is too flat to resolve. The permittivity between two fields is the change in electric displacement over the change in field, each applied to the relaxed cell. An axis's soft mode is the lowest transverse vibration that gives at least a tenth of the ions' permittivity along it, or else the one that gives most. Where several give about a tenth, a slight change in the forces can change which that is. A negative frequency is an imaginary one. A polar distortion is one that allows a polarisation which the ions on their ideal sites wouldn't, and may be only a dopant's off-centring. Shifts are from the nearest ideal sites, less the anions' mean shift. Their polarisation has no part from the electrons, and includes that of the atoms that move around a dopant or vacancy, which isn't ferroelectricity. Space groups hold within 0.012 Å, and coordinations are Hoppe's effective ones. A cell's framework is the bonds of the cations on Ti's sites, up to 1.3 times each one's mean length. The cell counts as its phase while it keeps most of the ideal framework's bonds, gains few others, and keeps roughly its shape, so it may be tilted, distorted, or rebuilt around a dopant.", "known_errors": ["Against measurements, where the first method is judged by marks that were set beforehand. In these checks alone, a cell with any polar distortion counts as having a 1/ε of 0, since none of the measured crystals is ferroelectric.", "1/ε of titanates and KTaO₃ at room temperature, in r²SCAN+rVV10, PBEsol and the LDA: 5 values are off by a mean 46%, 61% and 32%, or with signs −43%, −61% and −12% (mark 20%). That misses. Scored again afterwards, with each polar cell's own permittivity: 5 values are off by a mean 36%, 42% and 32%, or with signs −33%, −41% and −12%.", "1/ε of rutile, titanates and BaZrO₃ under 50 K, in r²SCAN+rVV10, PBEsol and the LDA: 6 values are off by a mean 32%, 49% and 31%, or with signs −27%, −49% and −2.7% (mark 20%). That misses.", "1/ε between undoped oxides or their axes, in r²SCAN+rVV10, PBEsol and the LDA: 20 changes are off by 23%, 24% and 26% of their mean size (mark 50%); the sign is right in 20, 20 and 20 of 20 (mark 80%). That passes. Scored again afterwards, with each polar cell's own permittivity: 20 changes are off by 24%, 26% and 26% of their mean size; the sign is right in 20, 19 and 20 of 20.", "1/ε with doping or alloying, in rutile, perovskites and MgO, where Al in rutile has only a sign, in r²SCAN+rVV10, PBEsol and the LDA: 7 changes are off by 132%, 122% and 136% of their mean size (mark 50%); the sign is right in 8, 5 and 7 of 10 (mark 80%). That misses. Scored again afterwards, with each polar cell's own permittivity: 7 changes are off by 62%, 72% and 63% of their mean size; the sign is right in 8, 6 and 7 of 10.", "Whether a crystal, alloy or strained film is ferroelectric when cold, in r²SCAN+rVV10, PBEsol and the LDA: it's right in 17, 15 and 17 of 19 (mark 80%). That passes.", "SrTiO₃'s permittivity between ±1 MV/cm at room temperature, from a fit that is probably extrapolated, and which of two directions in rutile a field lowers more, in r²SCAN+rVV10, PBEsol and the LDA: 1 value is off by 39%, 54% and 17%, or with signs 39%, 54% and 17% (mark 30%); the sign is right in 1, 1 and 1 of 1 (mark 100%). That misses.", "Undoped oxides' soft modes at room temperature, in r²SCAN+rVV10, PBEsol and the LDA: 11 values are off by a mean 17%, 27% and 15%, or with signs −14%, −27% and −9% (mark 15%). That misses.", "Undoped oxides' lattice constants at room temperature, in r²SCAN+rVV10, PBEsol and the LDA: 12 values are off by a mean 0.2%, 0.3% and 1.2%, or with signs −0.2%, −0.3% and −1.2% (mark 0.5%). That passes.", "Undoped oxides' optical permittivity, which for the first method is PBEsol's on its structure, in r²SCAN+rVV10, PBEsol and the LDA: 7 values are off by a mean 15%, 16% and 15%, or with signs 15%, 16% and 15% (mark 10%). That misses.", "Undoped oxides' gaps, mostly optical ones, in HSE06, the dielectric-dependent hybrid, r²SCAN+rVV10, PBEsol and the LDA: 18 values are off by a mean 8%, 6%, 29%, 42% and 40%, or with signs −2.6%, 3.0%, −29%, −42% and −40% (mark 10%); 11 changes are off by 38%, 20%, 38%, 48% and 43% of their mean size (mark 50%); the sign is right in 10, 11, 10, 9 and 10 of 11 (mark 80%). That passes.", "A ferroelectric cell's permittivity is that of one frozen domain. So a dopant or strain that makes it more polar can lower it here, and yet raise it at room temperature, by bringing the Curie point nearer. No such permittivity has a check against measurements.", "A finer k-mesh moved a soft mode's force constant by up to 0.1 eV/Å² in rutile, anatase and SrTiO₃, which is about 3% of a permittivity of 100, and 30% of one of 1,000. Equivalent axes can differ by as much. Four cases were repeated whole on finer meshes, which moved their gaps by under 1%.", "In the first 63 repeats in Quantum ESPRESSO, with other potentials, PBEsol's 1/ε differed by a median 3%. Soft crystals differed more: KTaO₃'s permittivity was about 330 here and 2,500 there, and BaO's 109 and 75.", "A doped cell is one arrangement, and not an average over them. So the arrangement, and the cell's shape, can decide the sign of a change, and of a trend with the share.", "The learned potential slightly favours polar forms. Of the first 135 cells that were searched again from another seed, two ended lower, by 1 and 4 meV per formula unit. "], "static_permittivity_along_a_b_c": {"r²SCAN+rVV10": [23.8, 23.8, 18.2], "PBEsol": [26.6, 26.6, 19.4], "LDA": [24.1, 24.1, 18.1]}, "mean_static_permittivity": {"r²SCAN+rVV10": 22.0, "PBEsol": 24.2, "LDA": 22.1}, "optical_permittivity_along_a_b_c": {"PBEsol on the r²SCAN+rVV10 structure": [4.44, 4.44, 4.52], "PBEsol": [4.43, 4.43, 4.52], "LDA": [4.42, 4.42, 4.54]}, "along b (the most polarisable axis in PBEsol)": {"static_permittivity's_numerical_range": {"r²SCAN+rVV10": [23.5, 24.2], "PBEsol": [26.1, 27.2], "LDA": [23.7, 24.5]}, "permittivity_between_fields_of_±1_MV_per_cm": {"r²SCAN+rVV10": 23.8, "PBEsol": 26.6, "LDA": 24.1}, "polarisation_gained_in_each_field_uC_per_cm2": {"r²SCAN+rVV10": [2.02, 2.02], "PBEsol": [2.27, 2.27], "LDA": [2.04, 2.04]}, "energy_stored_in_each_field_J_per_cm3": {"r²SCAN+rVV10": [1.01, 1.01], "PBEsol": [1.14, 1.14], "LDA": [1.03, 1.03]}}, "soft_mode_along_a_b_c_per_cm": {"r²SCAN+rVV10": [192, 192, 203], "PBEsol": [174, 174, 193], "LDA": [187, 187, 204]}, "its_share_of_the_ions'_permittivity": {"r²SCAN+rVV10": [0.18, 0.18, 0.39], "PBEsol": [0.12, 0.12, 0.41], "LDA": [0.2, 0.2, 0.4]}, "the_cell's_lowest_and_highest_optical_vibration_per_cm": {"PBEsol": [93, 785]}, "gap_eV": {"r²SCAN+rVV10": 2.95, "PBEsol": 2.6, "LDA": 2.63, "HSE06": 4.21, "dielectric-dependent hybrid": 4.71}, "dielectric-dependent_hybrid's_share_of_exact_exchange": 0.224, "space_group": {"r²SCAN+rVV10": "Cmmm", "PBEsol": "Cmmm", "LDA": "Cmmm"}, "a_b_c_A": {"r²SCAN+rVV10": [3.808, 3.808, 20.317], "PBEsol": [3.808, 3.808, 20.254], "LDA": [3.772, 3.772, 20.054]}, "angles_deg": {"r²SCAN+rVV10": [90.0, 90.0, 90.0], "PBEsol": [90.0, 90.0, 90.0], "LDA": [90.0, 90.0, 90.0]}, "volume_per_formula_unit_A3": {"r²SCAN+rVV10": 147.32, "PBEsol": 146.88, "LDA": 142.62}, "mean_polar_shift_of_Ti_along_a_b_c_A": {"r²SCAN+rVV10": [0.0, 0.0, 0.0], "PBEsol": [0.0, 0.0, 0.0], "LDA": [0.0, 0.0, 0.0]}, "mean_angle_at_the_anions_that_join_octahedra_deg": {"r²SCAN+rVV10": 167.8, "PBEsol": 167.7, "LDA": 167.7}, "what_explains_them_in_r²SCAN+rVV10": {"by_element": {"Sr": {"mean_bond_A": 2.659, "shortest_bond_A": 2.433, "coordination": 9.2, "largest_shift_A": 0.01, "mean_PBEsol_born_charge_along_a_b_c_e": [2.36, 2.36, 2.72]}, "Ti": {"mean_bond_A": 1.964, "shortest_bond_A": 1.922, "coordination": 6.0, "largest_shift_A": 0.02, "mean_PBEsol_born_charge_along_a_b_c_e": [5.33, 5.33, 5.98]}, "Al": {"mean_bond_A": 1.847, "shortest_bond_A": 1.791, "coordination": 5.0, "largest_shift_A": 0.27, "mean_PBEsol_born_charge_along_a_b_c_e": [3.92, 3.92, 2.04]}, "O": {"largest_shift_A": 0.12, "mean_PBEsol_born_charge_along_a_b_c_e": [-2.51, -2.51, -2.49]}}, "framework's_bonds": {"ideal": 22, "lost": 0, "new": 0}, "cations_on_the_sites_beside_each_anion_vacancy": ["Al Al"], "valence_edge": {"over_the_mean_potential_at_the_oxygen_cores_eV": 122.26, "elements'_shares": {"O": 0.98}}, "conduction_edge": {"over_the_mean_potential_at_the_oxygen_cores_eV": 125.22, "elements'_shares": {"Ti": 0.88, "O": 0.08}}}, "changes": {"from": "Ruddlesden–Popper Sr₃Ti₂O₇, stress-free", "1000 over the mean static permittivity": {"r²SCAN+rVV10": 35.7, "PBEsol": 34.1, "LDA": 34.1, "methods_agree_on_the_sign": "yes"}, "the permittivity between fields of ±1 MV/cm along the most polarisable axis": {"r²SCAN+rVV10": -89.2, "PBEsol": -109.4, "LDA": -81.9, "methods_agree_on_the_sign": "yes"}, "the gap, in eV": {"r²SCAN+rVV10": 0.6, "PBEsol": 0.68, "LDA": 0.72, "HSE06": 0.74, "dielectric-dependent hybrid": 1.1, "methods_agree_on_the_sign": "yes"}}, "r²SCAN+rVV10_structure": {"cell_A": [[3.809, 3.809, 0.0], [3.808, -3.808, 0.0], [-1.904, -1.904, -10.158]], "fractional_positions": {"Sr": "0.1838 0.5000 0.3675; 0.0000 0.5000 0.0000; 0.6831 0.0000 0.3661; 0.3169 0.0000 0.6339; 0.5000 0.0000 0.0000; 0.8162 0.5000 0.6325", "Ti": "0.4054 0.5000 0.8108; 0.5946 0.5000 0.1892", "Al": "0.1090 0.0000 0.2181; 0.8910 0.0000 0.7819", "O": "0.1490 0.2402 0.8185; 0.1490 0.7598 0.8185; 0.3095 0.5000 0.6190; 0.3305 0.2402 0.1815; 0.6695 0.2402 0.8185; 0.1972 0.0000 0.3944; 0.8028 0.0000 0.6056; 0.3305 0.7598 0.1815; 0.6695 0.7598 0.8185; 0.8510 0.7598 0.1815; 0.8510 0.2402 0.1815; 0.6905 0.5000 0.3810; 0.5000 0.5000 0.0000"}}, "run_times": ["a search with the learned potential PET-MAD (23 atoms): 101 s on 16 vCPUs (Intel Xeon).", "a search with the learned potential PET-MAD (23 atoms): 126 s on 32 vCPUs (Intel Xeon).", "PBEsol relaxation in VASP, 2 runs (23 atoms): 96 to 312 s each on 16 vCPUs (AMD EPYC, Intel Xeon).", "PBEsol forces on displaced atoms in VASP, 2 runs (23 atoms): 771 to 811 s each on 16 vCPUs (AMD EPYC, Intel Xeon).", "r²SCAN+rVV10 relaxation in VASP (23 atoms): 1,551 s on 16 vCPUs (AMD EPYC).", "PBEsol permittivity and Born charges by perturbation theory in VASP, 2 runs (23 atoms): 764 to 1,013 s each on 16 vCPUs (AMD EPYC).", "r²SCAN+rVV10 forces on displaced atoms in VASP, 4 runs (23 atoms): 650 to 963 s each on 16 vCPUs (AMD EPYC, Intel Xeon).", "r²SCAN+rVV10 relaxation under constant forces in VASP (23 atoms): 606 s on 16 vCPUs (AMD EPYC).", "r²SCAN+rVV10 levels on a fine mesh in VASP (23 atoms): 406 s on 16 vCPUs (AMD EPYC).", "PBEsol relaxation under constant forces in VASP (23 atoms): 210 s on 16 vCPUs (AMD EPYC).", "PBEsol levels on a fine mesh in VASP, 2 runs (23 atoms): 110 to 147 s each on 16 vCPUs (AMD EPYC).", "LDA relaxation in VASP (23 atoms): 192 s on 16 vCPUs (Intel Xeon).", "LDA forces on displaced atoms in VASP, 2 runs (23 atoms): 226 to 680 s each on 16 vCPUs (AMD EPYC).", "LDA permittivity and Born charges by perturbation theory in VASP (23 atoms): 991 s on 16 vCPUs (AMD EPYC).", "LDA relaxation under constant forces in VASP (23 atoms): 119 s on 16 vCPUs (Intel Xeon).", "LDA levels on a fine mesh in VASP (23 atoms): 97 s on 16 vCPUs (Intel Xeon).", "HSE06 single point in VASP (23 atoms): 663 s on 32 vCPUs (AMD EPYC).", "dielectric-dependent hybrid single point in VASP (23 atoms): 708 s on 32 vCPUs (AMD EPYC)."]}